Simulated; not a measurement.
{"formula": "Y3RhAu2In3", "space_group": "P-62m", "property": "optical response and colour of a metal", "method": {"name": "r²SCAN", "program": "dft", "known_error": "In our tests on 21 metals, its reflectance near 633 nm missed the measured one by 4 percentage points in the median, but by 19 to 28 in copper, TiN and AuAl₂, and in an earlier test by 38 in VN."}, "notes": ["The spectrum is that of independent particles, without local fields or spin–orbit coupling. The free electrons' damping isn't calculated, but taken as 0.1 eV. The transitions between bands are smeared by 0.1 eV, and their lifetimes, which would smooth peaks and dips, are left out.", "A reflectance is a flat surface's at normal incidence, and the colour is that of its mirror reflection in daylight. They and ε are means over polarisations. The film is free-standing and has that mean ε, and the sunlight is AM1.5G. The sphere is far smaller than the wavelength, and a value for a range is a mean over photon energy. The dip is the lowest clear local minimum from 390 to 750 nm, and its place is only rough.", "r²SCAN puts the filled d bands of Au too high, so any transitions from them begin too low, in a true metal by some tenths of an eV.", "The lowest plasmon is taken as the first energy at which ε₁ rises through zero with an ε₂ under 2, or under 5 if that zero is sharp. The strongest peak of energy loss can lie far higher. Over 8 eV ε₁ often grazes zero, so the plasmon can be many eV wide, and another zero could have counted. Its energy hasn't been tested against measurement."], "values": {"unscreened_plasma_energy_of_free_electrons_eV": 3.74, "least_unscreened_plasma_energy_over_polarisations_eV": 2.79, "polarisation_of_plasmon_and_onset": "along c", "lowest_plasmon_eV": 12.96, "interband_onset_eV": null, "reflectance_percent": {"450 nm": 44, "550 nm": 51, "633 nm": 53, "650 nm": 51}, "permittivity_at_633_nm": {"ε1": 4.5, "ε2": 22}, "dip_in_reflectance": {"wavelength_nm": 440, "reflectance_percent": 41}, "interband_ε2": {"0.5 eV": 27, "0.75 eV": 36, "1 eV": 25, "1.25 eV": 19, "1.5 eV": 14, "2 eV": 22, "3 eV": 16, "5 eV": 7.1}, "colour_CIELAB": {"L*": 77, "a*": -1, "b*": 6, "C*": 6}, "sunlight_absorbed_by_an_opaque_piece_percent": 47, "daylight_through_a_10_nm_film_percent": 25, "width_of_hyperbolic_range_eV": 0.0, "absorption_of_a_small_sphere_in_water_um2_per_um3": {"400 to 700 nm": 15, "700 to 1350 nm": 7.0}, "mean_interband_ε2_from_800_to_2500_nm": 24}, "structure": {"cell": {"a": 7.698, "c": 3.895}, "sites": [["Y", "3f", 0.4018, 0, 0], ["Rh", "1a", 0, 0, 0], ["Au", "2d", "1/3", "2/3", 0.5], ["In", "3g", 0.7478, 0, 0.5]], "relaxed_in": "r²SCAN", "starting_structure": "a calculated one from the Open Quantum Materials Database"}, "ground_state": {"method": "r²SCAN", "program": "dft", "energy_above_hull_meV_per_atom": 0, "magnetic_order": "none"}, "notes_on_the_results": {"notes": ["The free electrons' plasma energy is 3.74 eV (2.8 across c and 5.1 along c). The plasmon is given for light polarised along c, where the crystal conducts best. That polarisation's ε₁ first rises through zero at 1.49 eV, but with an ε₂ of 11 that is too damped to count as a plasmon. The lowest zero that is sharp, or has little loss, is the plasmon at 12.96 eV.", "Up to 8 eV, the mean ε₂ of the transitions between bands has local peaks of 22 at 2.0 eV and 17 at 3.1 eV. For light polarised along c, the ε₂ of the transitions between bands is already over 1 at 0.3 eV, the lowest energy that is looked at, so no onset is given. A clear window, in which it stays under 1 just above the plasmon, is looked for only where the plasmon lies under 5 eV.", "Between 0.5 and 5 eV, a small sphere of it in water absorbs with its most prominent peak at 2.76 eV, where its cross-section for each volume is 22 μm² per μm³ and ε is −0.24 + 12i for the polarisation that absorbs most. By 5 eV that cross-section has risen further, to 70. The sphere's plasmon needs ε₁ near −3.5 and a small ε₂.", "From 2.00 eV to 2.36 eV, ε₁ is negative for one polarisation and positive for another, and that is the widest of several such stretches. But to count as hyperbolic it has to be larger in size than ε₂ in both, and no such range is 0.05 eV wide. Within that stretch it comes nearest at 2.16 eV, where ε is 3.2 + 20i across c and −2.9 + 15i along c."]}, "run_times": {"this_property": ["r²SCAN single point with independent-particle optics (9 atoms, 396 k-points, 77 empty bands, k·p interpolation between the k-points): 49 min on 4 vCPUs (AMD EPYC)."]}}